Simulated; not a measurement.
{"formula": "Fe3O4", "space_group": "Imma", "property": "surface energy and work function", "of": {"face": "(0 1 1)", "termination": "half a plane of Fe, with Fe at 0.61 Å and 4 O at 1.25 Å beneath it as cut"}, "method": {"name": "r²SCAN on a slab", "program": "dft", "known_error": "In our r²SCAN tests on four faces of Fe and Ni, work functions were 0.25 to 1.0 eV too low, and Fe's mean surface energy matched measurement; other magnets' are untested."}, "notes": ["The slab was started in the crystal's magnetic order, and no other was tried at the face.", "The surface stress is rough: in our test on one face of a metal, it went from 0.8 to 1.9 N/m with the mesh and the thickness.", "The moments are sizes, for each element's outermost atoms, however deep those lie. Each is within a sphere whose radius is about 0.4 of its atom's shortest bond, so a change in that bond at the face changes the value by that alone.", "The cut leaves half of one plane on each side, and a face that ends in a whole plane can have very different values.", "The cut breaks 16.6 Fe–O (1.87 to 2.08 Å) bonds per nm², for the two new faces together.", "The slab's atoms weren't shaken in DFT, so any distortion that orders the orbitals at the face may have been missed. In our tests with a U on six faces whose ions have a choice of orbitals, shaking lowered two surface energies, by 12 and 23%.", "The slab is bare and stoichiometric. A learned potential (PET-OMat) chose its cut and starting positions, from which r²SCAN relaxed it, with its middle held. A reconstruction may have been missed, and no other thickness was tried.", "The remaining notes are on the crystal's structure and ground state.", "Without a U, r²SCAN can turn an insulating oxide or halide with moments into a metal.", "r²SCAN can give a metal moments that are too large, or that the real one lacks, and can choose the wrong order."], "caution": "Some of these results are doubtful; see the notes after them.", "values": {"surface_energy_J_per_m2": 1.37, "work_function_eV": 4.22, "tensile_surface_stress_averaged_over_directions_N_per_m": -3.3, "outer_atoms_move_out_from_slab_middle_A": {"Fe": -0.31}, "moment_within_spheres_of_topmost_atoms_μB": {"Fe": 3.11}, "their_moment_within_spheres_in_the_crystal_μB": {"Fe": 3.61}}, "measured": ["Measured on Fe3O4 (magnetite): work function 4.05 eV (single crystal, 4.2 K, photothreshold, cleaved natural crystal, below Verwey transition, photoemission threshold).", "Measured on Fe3O4 (magnetite, Fd-3m): work function 5.2 eV (approximate value)."], "structure": {"cell": {"a": 5.858, "b": 5.96, "c": 8.372}, "sites": [["Fe", "4a", 0, 0, 0], ["Fe", "4c", 0.25, 0.25, 0.25], ["Fe", "4e", 0, 0.25, 0.6255], ["O", "8h", 0, 0.0092, 0.2479], ["O", "8i", 0.238, 0.25, 1.0051]], "relaxed_in": "r²SCAN", "starting_structure": "a calculated one from the Materials Project", "slab": {"atoms": 84, "thickness_A": 14.6, "surface_cell": {"a": 5.91, "b": 10.18, "gamma": 90.6}}}, "ground_state": {"method": "r²SCAN", "program": "dft", "energy_above_hull_meV_per_atom": 0, "magnetic_order": "ferrimagnetic"}, "notes_on_the_results": {"notes": ["In r²SCAN+U (U = 2.5 eV on Fe) the crystal has a gap of 0.46 eV. Here it's relaxed and cut without the U, since our slabs can't be started from the orbitals that it fills with one. The slab's d or f electrons may still have settled in other orbitals than the crystal's, which isn't checked directly.", "Another cut of this face gives 1.41 J/m², as the mean of its two sides."]}, "run_times": {"this_property": ["The learned potential PET-OMat, first guess at the structure, which DFT may not use (14 atoms): 9 s on 4 vCPUs (AMD EPYC).", "The learned potential PET-OMat, screening and relaxations of candidate slabs, 3 runs (at most 96 atoms): from 2.5 min (1 face) to 4.3 min (12 faces) on 16 vCPUs, summing to 9.9 min.", "r²SCAN relaxation in a fixed cell, 6 runs (spin-polarised, cell with vacuum): from 25 min (42 atoms, 49 k-points, 6 steps) to 3.1 h (84 atoms, 28 k-points, 8 steps) on 16 vCPUs, summing to 9.8 h.", "r²SCAN single point, 8 runs (spin-polarised): from 3.0 min (14 atoms, 1,600 k-points) to 2.4 h (84 atoms, 49 k-points, cell with vacuum) on 16 vCPUs, summing to 3.8 h.", "r²SCAN single point, 4 runs (spin-polarised): from 4.3 min (28 atoms, 840 k-points) to 68 min (84 atoms, 60 k-points, cell with vacuum) on 32 vCPUs, summing to 96 min.", "Together these used 272 vCPU-hours.", "These runs were for 6 cuts of its faces together."]}}